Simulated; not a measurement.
{"formula": "LuSF", "space_group": "R-3m", "property": "infrared spectrum", "method": {"name": "r²SCAN, from the harmonic vibrations at Γ and the Born charges", "program": "dft", "known_error": "In our tests of r²SCAN on 200 measured infrared and Raman lines of 41 crystals, half of the frequencies were within 1.6% and nine in ten within 7%, soft ones worst, but no intensity was compared with a measurement."}, "notes": ["By symmetry, the optical modes are 2A1g + 2Eg, seen in Raman spectra alone; and 3A2u + 3Eu, seen in infrared spectra alone.", "Only a few kinds of bond are examined in naming a mode's motion, so it may also stretch others.", "The lines are at their harmonic, transverse frequencies. Stability away from Γ wasn't calculated. Intensities are areas, averaged over directions and for a mole of the formula as it's written. A relative one has the largest as 100, and is null where symmetry forbids the line. Brackets give the direction of the field that is absorbed. Only the main shares of the kinetic energy are given.", "The remaining notes are on the crystal's structure and ground state.", "A real form can lie above another if it is made at high pressure or temperature. DFT can also misrank two forms, as r²SCAN puts rutile above anatase, and hcp Co above bcc.", "The gap in r²SCAN is typically 20 to 30% too narrow, by our tests."], "caution": "The crystal's structure or ground state is in some doubt; see the notes after the results.", "values": {"infrared_active_lines": 6, "strongest_line_cm-1": 187, "its_intensity_km_per_mol": 654, "total_intensity_km_per_mol": 1104, "highest_polar_longitudinal_frequency_cm-1": 355, "lines": [{"frequency_cm-1": 46, "symmetry": "Eu (⊥ c)", "relative_intensity": 0, "raman_active": false, "kinetic_energy": "Lu 87%"}, {"frequency_cm-1": 131, "symmetry": "A2u (∥ c)", "relative_intensity": 1, "raman_active": false, "kinetic_energy": "Lu 88%"}, {"frequency_cm-1": 187, "symmetry": "Eu (⊥ c)", "relative_intensity": 100, "raman_active": false, "kinetic_energy": "S 64%, Lu 24%"}, {"frequency_cm-1": 191, "symmetry": "A1g", "relative_intensity": null, "raman_active": true, "kinetic_energy": "F 100%"}, {"frequency_cm-1": 205, "symmetry": "A2u (∥ c)", "relative_intensity": 46, "raman_active": false, "kinetic_energy": "F 55%, Lu 23%, S 22%"}, {"frequency_cm-1": 221, "symmetry": "Eu (⊥ c)", "relative_intensity": 14, "raman_active": false, "kinetic_energy": "F 75%", "motion": "stretches Lu–F"}, {"frequency_cm-1": 221, "symmetry": "Eg", "relative_intensity": null, "raman_active": true, "kinetic_energy": "S 100%"}, {"frequency_cm-1": 303, "symmetry": "A2u (∥ c)", "relative_intensity": 7, "raman_active": false, "kinetic_energy": "S 61%, F 27%"}, {"frequency_cm-1": 349, "symmetry": "A1g", "relative_intensity": null, "raman_active": true, "kinetic_energy": "S 100%"}, {"frequency_cm-1": 472, "symmetry": "Eg", "relative_intensity": null, "raman_active": true, "kinetic_energy": "F 100%", "motion": "stretches Lu–F"}]}, "structure": {"cell": {"a": 3.913, "c": 24.841}, "sites": [["Lu", "3a", 0, 0, 0], ["Lu", "3b", 0, 0, 0.5], ["S", "6c", 0, 0, 0.1088], ["F", "6c", 0, 0, 0.3189]], "relaxed_in": "r²SCAN", "starting_structure": "a measured one from the Crystallography Open Database"}, "ground_state": {"method": "r²SCAN", "program": "dft", "energy_above_hull_meV_per_atom": 22, "magnetic_order": "none"}, "notes_on_the_results": {"notes": ["The Born charges, as means over directions and each element's atoms, are 3.82 for Lu, −2.32 for S and −1.49 for F. A line's dipole needn't follow from the mean Born charges, since their principal values run from 2.18 to 5.25 for Lu.", "The remaining notes are on the crystal's structure and ground state.", "The crystal lies 22 meV per atom above another structure of this formula, one from our own calculations in space group Pnma."]}, "run_times": {"this_property": ["r²SCAN DFPT Γ-point phonons, permittivity and Born charges with their ground state (6 atoms, 100 k-points, further k-points of its own for the field's response): 58 s on 4 vCPUs (AMD EPYC)."]}}